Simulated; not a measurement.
{"property": "core-level binding energies and their shifts (XPS)", "surface": "dried amorphous SiO₂, with strained, exposed Si and 1.4 free OH per nm²", "species": "BCl3 (boron trichloride), adsorbed whole. Its B is bonded to 1 O of the surface.", "structure_from": "r²SCAN+rVV10 in our DFT code relaxed it, after a search with a learned potential. It's the lowest structure found in which the adsorbate stays whole, but the search also met a lower product of a reaction. In that functional it lies at -0.55 eV from the clean slab and the free adsorbate.", "series": ["Core levels after adsorption of chlorinating gases on dried amorphous SiO₂, with strained, exposed Si and 1.4 free OH per nm², changing the gas", "Core levels after adsorption of BCl3 on amorphous SiO₂, changing how the surface is ended"], "slab": "The slab was cut from a glass that the learned potential PET-MAD-S 1.6 quenched from the melt, and that r²SCAN+rVV10 relaxed to zero stress. Its lower part is held, and the cut bonds there are capped with H or OH. That potential chose which silanols to condense, and annealed the top, and r²SCAN+rVV10 then chose among several forms. Here its cell has 58 O, 29 Si, 8 H, B and 3 Cl in all, on 1.45 nm², which makes 0.69 of the added species per nm². This is one patch of 1.5 nm² of one glass, whose sites differ from each other and from other patches'. It has strained small rings, and hollows about 5 Å deep. Its two silanols are a vicinal pair, with no hydrogen bond. One top Si is strongly flattened, and may be unusually reactive. The clean face is metastable, as a rearranged form of a slab of 95 atoms lies about 2.4 eV lower in r²SCAN+rVV10.", "definition": "A binding energy is the energy that takes one electron out of that atom's core shell, with the other electrons relaxed and the nuclei held, as in the main line of an X-ray photoelectron spectrum (XPS). It counts from the clean face's vacuum level, with the substrate's own lines held where they are on the clean face, as spectra are aligned in practice. A measured spectrum counts from the sample's Fermi level, and so lies several eV lower, so it's the distances between the lines here, the substrate's included, that compare with one. A shift is this line less the other, so that a positive one is a higher binding energy. Its initial-state part is the change in the depth of the shell's Kohn–Sham level without a hole, and its final-state part is the rest, which is negative where the hole is better screened. Satellites, multiplets and vibrations are left out.", "method": "Plane-wave PAW DFT in VASP 6.6.1, in r²SCAN, HSE06 and PBEsol, all on that one structure, with a cutoff of 450 eV, real-space projectors, Gaussian smearing of 0.05 eV, the Γ point, and the Coulomb kernel cut off across the vacuum. The PAW files are O, Si_GW, H, B and Cl_GW. Each energy is the difference of two self-consistent total energies, with and without the hole (ΔSCF). The hole is spherical and has no spin, and the rest of the core is frozen. The runs have no spin. The electron leaves the slab. Our own classical correction turns the thin slab, with a hole in every cell, into a thick solid with one hole. It treats the hole as a charge in a layered dielectric (after Komsa and Pasquarello, Phys. Rev. Lett. 110, 095505, 2013), whose permittivity is the slab's own answer to a field in r²SCAN. With a hole the bands' fillings are held, with few or no empty bands, so VASP's warnings of too few bands and of their order are expected. The energy is minimised until a step gains under 3 meV, or for at most 16 steps (twice, if those still gain over 30), in PBEsol from the ground state's orbitals, and then in each other functional from the last one's. That aims at the state which grows out of the ground state, though where the hole pulls an empty level down, electrons can drift into it. Charges are Bader's, from critic2, and count the hole's own. They're only a rough guide to a shift, since a hole makes its atom's basin swell, and the border between two atoms of one element moves easily. So a species' gain of Bader electrons overstates what the hole draws from the slab, most of all where its atom is bonded to the surface. A bond here is a distance within about 0.4 Å of the sum of two covalent radii.", "scale": "The calculation gives only differences, so each functional is made to match one measured line of each element, which no shift depends on: B 1s at 199.98 eV in BCl3 gas (as given by Beach, 1985); Cl 2p3/2 at 207.39 eV in HCl gas (as given by Beach, 1985); O 1s at 539.9 eV in H2O gas (as given by Ozaki et al., 2016); Si 2p3/2 at 107.1 eV in SiH4 gas (our estimate from the 107.3 eV that Ozaki et al., 2016 give for Si 2p, which we take for the doublet's centre).", "known_errors": "Our lab check was on OH, water and small molecules on oxides, half of them on TiO₂. r²SCAN missed 14 measured shifts between two lines of one element in one sample by 0.30 eV on average, or 11% of their mean size (HSE06 by 0.31 eV and PBEsol by 0.29 eV), and by 1.1 at most, and had the right sign in 14 of the 14 of 0.2 eV or more. It missed 4 distances between lines of unlike elements by 0.34 eV on average, or 0.16% (HSE06 by 0.26 eV and PBEsol by 0.53 eV), and by 0.5 at most. That met our own marks. It had no case like this one, with such a species on this sort of substrate, so these values' errors may be larger. On the molecules by which we chose the PAW files, r²SCAN's shifts differed on average from those of all-electron PySCF, whose whole core relaxes, by 0.10 eV for B (3%; 5 molecules; 0.12 eV in the final-state part alone), 0.09 eV for Cl (3%; 7 molecules; 0.03 eV in the final-state part alone), 0.03 eV for O (2%; 8 molecules; 0.05 eV in the final-state part alone) and 0.18 eV for Si (7%; 6 molecules; 0.11 eV in the final-state part alone). In tests on a few insulators and semiconductors, a line moved by 0.03 eV on average and 0.16 at most with the holes twice as far apart, at the same coverage (21 holes, in PBEsol); by 0.03 eV on average and 0.10 at most with a thicker slab (9 holes, in PBEsol); by 0.01 eV on average and 0.08 at most with a finer k-mesh (15 holes, in PBEsol); by 0.03 eV on average and 0.13 at most with a cutoff of 600 eV and exact projectors (9 holes, in r²SCAN). Between our thin slabs of one compound, the distance of the substrate's own lines from each other varies by up to about 0.4 eV (0.7 in SrTiO₃). No shift of a surface species from a free molecule was checked against measurements, and such a one also has the error of the face's vacuum level. The lines are for this coverage, and include the field of the species in the other cells. In three PBEsol tests outside metals, a quarter of the coverage moved a line by 0.14 to 0.37 eV, or 14 to 27% of the species' change to the vacuum level. A line also depends on its structure: bonds 0.02 Å shorter moved one molecule's Hf 4f by 0.22 eV.", "substrate": {"about": "Its own lines are of a hole on one atom near the clean slab's middle, which is only 5 Å under its outermost atoms, moved by their initial-state shifts to the mean of that element's atoms there.", "binding_energy_eV": {"Si 2p3/2": {"r²SCAN": 108.81, "HSE06": 108.85, "PBEsol": 108.57}, "O 1s": {"r²SCAN": 538.17, "HSE06": 538.16, "PBEsol": 538.18}}, "standard_deviation_of_those_atoms'_levels_in_r²SCAN_eV": {"Si": 0.18, "O": 0.16}, "electronic_permittivity_in_the_slab's_middle_in_r²SCAN": 2.3, "change_of_the_vacuum_level_from_the_clean_face's_in_r²SCAN_eV": 0.31}, "lines": [{"line": "B 1s", "atom": "B1", "which_is": "B in BCl3, bonded to 3 Cl, and to O of the surface", "atoms_like_it_with_itself": 1, "bond_lengths_ang": {"Cl": [1.81, 1.82, 1.83], "surface O": [1.63]}, "height_over_the_clean_face's_outermost_heavy_atom_ang": 0.1, "binding_energy_eV": {"r²SCAN": 198.9, "HSE06": 198.85, "PBEsol": 198.89}, "shifts": [{"from": "free BCl3's B bonded to 3 Cl", "eV": {"r²SCAN": -1.08, "HSE06": -1.13, "PBEsol": -1.09}, "initial-state_part_in_r²SCAN_eV": -0.26, "final-state_part_in_r²SCAN_eV": -0.82}], "in_r²SCAN": {"bader_charge_without_and_with_the_hole_e": [2.11, 0.8], "species'_gain_of_bader_electrons_with_the_hole": 0.32, "correction_for_the_hole's_images_already_included_eV": 2.35}}, {"line": "Cl 2p3/2", "atom": "Cl2", "which_is": "Cl in BCl3, bonded to B", "atoms_like_it_with_itself": 3, "bond_lengths_ang": {"B": [1.82]}, "height_over_the_clean_face's_outermost_heavy_atom_ang": -1.3, "binding_energy_eV": {"r²SCAN": 204.76, "HSE06": 204.76, "PBEsol": 204.74}, "shifts": [{"from": "free BCl3's Cl bonded to B", "eV": {"r²SCAN": -2.11, "HSE06": -2.14, "PBEsol": -2.13}, "initial-state_part_in_r²SCAN_eV": -1.16, "final-state_part_in_r²SCAN_eV": -0.95}], "in_r²SCAN": {"bader_charge_without_and_with_the_hole_e": [-0.71, 0.04], "species'_gain_of_bader_electrons_with_the_hole": 0.09, "range_of_the_like_atoms'_initial-state_shifts_from_this_one_eV": [-0.18, 0.1], "correction_for_the_hole's_images_already_included_eV": 2.26}}, {"line": "O 1s", "atom": "O3", "which_is": "surface O bonded to H and Si, and to B of the species", "atoms_like_it_with_itself": 1, "bond_lengths_ang": {"H": [0.97], "Si": [1.7], "species B": [1.63]}, "height_over_the_clean_face's_outermost_heavy_atom_ang": -0.3, "binding_energy_eV": {"r²SCAN": 540.43, "HSE06": 540.44, "PBEsol": 540.35}, "shifts": [{"from": "the substrate's own line", "eV": {"r²SCAN": 2.27, "HSE06": 2.28, "PBEsol": 2.18}, "initial-state_part_in_r²SCAN_eV": 2.04, "final-state_part_in_r²SCAN_eV": 0.23}], "in_r²SCAN": {"bader_charge_without_and_with_the_hole_e": [-1.52, -0.95], "correction_for_the_hole's_images_already_included_eV": 2.29}}], "agreement_of_the_functionals": {"shifts_whose_sign_they_agree_on": 3, "shifts_whose_sign_they_disagree_on": 0, "their_mean_span": "0.06 eV, or 3% of the shifts' mean size"}, "clean_face's_top_atoms'_binding_energies_in_r²SCAN_eV": ["O bonded to H and Si, 0.3 Å deep: 538.64", "O bonded to 2 Si, 1.6 Å deep: 537.91"], "structure": {"about": "In Å, with z along the outward normal. The atoms with lines are numbered, and the rest of the species and the slab's nearest atoms follow.", "cell_ang": [[12.048, 0.0, 0.0], [-0.184, 12.041, 0.0], [0.0, 0.0, 22.0]], "atoms": ["B1 0.00 0.00 0.00", "Cl2 -0.77 -0.86 -1.42", "O3 1.55 0.26 -0.42", "Cl -0.60 1.71 0.25", "Cl 0.03 -0.99 1.51", "H 1.75 1.20 -0.30", "Si 2.60 -0.72 -1.32", "O 2.19 -2.19 -0.77", "O 4.06 -0.14 -0.92", "O 2.34 -0.44 -2.89", "O -3.28 3.24 -1.16", "O -0.88 4.82 -1.16", "O 0.73 1.54 -3.50", "O -1.63 0.77 -4.37"]}, "run_times": ["the ground state of a slab in VASP, in PBEsol and then r²SCAN and then HSE06, with its answer to a field (99 atoms): 686 s on 16 vCPUs (AMD EPYC).", "a core hole of a slab in VASP, in PBEsol and then r²SCAN and then HSE06, 3 runs (99 atoms): 408 to 571 s each on 16 vCPUs (AMD EPYC, Intel Xeon)."]}